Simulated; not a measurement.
{"material": "amorphous SiO₂/largely crystalline HfO₂ with an oxide layer of 50% Sm and 50% V", "family": "dipole layers between amorphous silica and largely crystalline hafnia", "design": {"dopant": "Sm", "codopant": "V", "share": 50}, "added_cations_1e14_per_cm2": {"Sm": 3.63, "V": 3.63}, "method": "Learned potentials made this structure. NEP89 quenched the two films, and PET-MAD relaxed them, and then, with every mass set to 25 u, melted the middle of the stack at 5000 K, held it at 3200 K for 4.5 ps, cooled it to 1400 K in 9 ps and then to 100 K, and relaxed it. r²SCAN in our DFT code at 500 eV (PAW, Γ point, dipole correction) then relaxed it for up to 12 steps, towards 0.12 eV/Å. Atoms tagged 0 stayed where the potentials put them, and those tagged 2 moved as one body. The undoped stacks' and crystalline oxides' values were calculated beforehand in our DFT code, with the same PAW files. A threshold shift is the vacuum step of a blank, which is the same stack with a layer of HfO₂, less this stack's. The learned potential is poor for open 4f shells, so it melted Y in place of Sm, and only the DFT relaxation tells the two apart. There Sm is trivalent, with its 4f electrons held in the core, so their levels are left out of the gap.", "check_against_measurements": "This method missed its check: for six elements, differences between mean shifts were 0.32 V off, where 0.25 was allowed and predicting no change gives 0.44. That supports a large change's direction, and not its size. The other quantities are unchecked. No measured shift was compared for Sm. No measured shift was compared for V.", "limits": "There is no silicon channel, gate metal or fixed charge, and the layer was put at the interface by hand. The potentials have no explicit long-range electrostatics. PET-MAD's energies favour large dipoles more than r²SCAN's do, so it probably exaggerates differences between layers. The slab's free faces can set its gap. The melt's height is fixed by an assumed volume for each oxide, which the added thickness mostly repeats.", "note": "This is one small glass. Its step scatters from glass to glass by 0.6 to 1.2 V, depending on the layer, so only the mean of many is a prediction. A state's shares are as our DFT code divides it among the atoms, and another division would give other shares.", "caution": "Some of these results are doubtful; see the notes after them.", "zero_of_the_shifts": "The blank only adds HfO₂ to HfO₂, which should shift nothing, yet its vacuum step lies 0.26 ± 0.05 V from that of the stack with no layer, for an unknown cause. So the zero of these shifts is unsure by about that much, and those from the blank were mostly more negative than the measured ones. This layer's mean shift is negative from the blank and positive from the stack with no layer, so the calculation doesn't show which way it moves a threshold.", "threshold_shift_of_all_cells_V": {"mean": -0.241, "standard_error": 0.066, "cells": 127, "mean_from_the_stack_with_no_layer": 0.026}, "r2SCAN": {"vacuum_step_hafnia_less_silica_eV": 0.028, "slab_gap_eV": 2.269, "highest_filled_state_shares": {"Si": 0.0, "O": 0.94, "Hf": 0.05, "Sm": 0.0, "V": 0.0}, "lowest_empty_state_shares": {"Si": 0.0, "O": 0.28, "Hf": 0.02, "Sm": 0.01, "V": 0.69}, "threshold_shift_V": -1.644, "largest_force_left_eV_per_angstrom": 0.11, "dopants": {"Sm": {"effective_coordination_number": 5.9, "oxygen_bond_angstrom": 2.348, "share_of_its_oxygens_on_Si": 0.17, "share_of_its_oxygens_on_Hf": 0.61}, "V": {"effective_coordination_number": 3.78, "oxygen_bond_angstrom": 1.724, "share_of_its_oxygens_on_Si": 0.0, "share_of_its_oxygens_on_Hf": 0.62}}, "Si_O_Si_bridges": 47, "oxygens_on_one_Si": 2, "O_O_bonds": 0}, "structure_from_the_learned_potentials": {"cell_angstrom": [10.5, 10.5, 30.0], "elements": "Si O Si O O O O O O Si O O O O Si Si O Si O Si O O O O Si O Si Si O O Si O O Si Si Si O O O Si O Si O O O Si Si Si Si O O O O O O O O O O O Si Si O O Si O O Si O O O O Hf O O O O O O O O O O O Hf Hf Hf O Hf O O O O O Hf Hf O O Hf O Hf O O O Hf O O O O Hf Hf O O Hf O O O O Hf Hf O O Hf Hf O O Hf O O Hf O O O Hf Hf O O O Hf O Hf O Hf O Sm O O V O O O O O O V O O Sm O V Sm O O O V O Sm O", "tags": "111010101100101011100001100001100000100110101101111001101110001000011100111121222112111212221112212122221211222122212111211211122111122112212222111111111111111111111111", "positions_angstrom": [[5.09, 9.571, 11.8], [10.11, 1.103, 10.414], [2.436, 8.994, 12.957], [9.895, 1.526, 6.369], [5.974, 2.779, 12.521], [2.95, 8.216, 5.647], [2.089, 10.404, 12.271], [3.954, 6.67, 9.072], [8.511, 2.299, 12.346], [9.652, 1.226, 11.991], [7.539, 0.433, 5.601], [5.524, 9.154, 5.572], [1.597, 7.794, 12.09], [8.316, 4.594, 8.013], [7.93, 9.3, 11.65], [4.426, 3.384, 8.895], [3.313, 2.266, 12.787], [7.235, 4.534, 9.194], [1.883, 2.109, 10.735], [0.412, 2.685, 6.912], [1.203, 8.597, 7.558], [1.874, 0.763, 8.537], [1.94, 2.366, 6.496], [7.544, 5.926, 10.014], [8.304, 6.092, 11.458], [10.326, 4.081, 6.347], [7.068, 9.426, 6.042], [8.041, 10.284, 8.642], [0.317, 2.795, 8.541], [5.16, 8.726, 10.4], [1.961, 1.526, 12.262], [9.375, 7.399, 7.593], [2.1, 6.208, 7.142], [9.219, 7.242, 5.975], [4.06, 9.236, 6.302], [2.875, 1.327, 7.347], [0.451, 1.684, 12.87], [3.12, 4.274, 8.567], [8.546, 5.795, 5.65], [7.369, 3.367, 11.917], [6.566, 9.558, 12.508], [1.636, 7.568, 6.369], [8.125, 7.706, 11.856], [5.764, 4.244, 8.542], [7.436, 3.348, 10.289], [4.64, 2.187, 11.825], [8.265, 1.59, 6.478], [4.064, 8.264, 9.3], [1.453, 7.635, 10.458], [4.477, 3.024, 10.46], [7.711, 9.918, 10.172], [0.289, 7.352, 5.442], [3.415, 0.221, 6.303], [9.856, 5.928, 11.775], [2.62, 8.645, 9.95], [9.588, 9.929, 8.306], [7.556, 4.921, 12.382], [4.776, 0.609, 11.452], [9.101, 10.199, 12.362], [7.849, 1.303, 8.056], [10.303, 8.498, 8.356], [2.657, 5.803, 8.616], [1.606, 6.153, 9.814], [7.112, 9.356, 7.674], [8.732, 4.411, 6.469], [4.313, 8.902, 7.853], [8.168, 8.371, 5.441], [0.896, 1.653, 9.537], [5.818, 8.464, 18.43], [0.026, 8.189, 9.935], [4.19, 2.051, 7.992], [7.878, 3.098, 5.976], [9.513, 7.568, 16.779], [4.397, 3.154, 20.316], [0.719, 6.337, 20.62], [4.542, 6.96, 16.539], [0.768, 4.31, 24.558], [1.545, 3.682, 19.849], [4.269, 4.311, 24.558], [0.769, 9.56, 24.559], [9.521, 1.901, 22.549], [8.411, 9.177, 17.373], [9.598, 8.559, 14.898], [7.769, 9.559, 24.558], [7.778, 10.086, 19.168], [6.023, 7.07, 20.401], [4.192, 10.022, 19.229], [4.27, 9.559, 24.558], [2.661, 2.237, 20.497], [6.02, 9.876, 22.739], [6.018, 1.903, 22.549], [9.52, 9.876, 22.738], [4.447, 8.484, 20.532], [1.609, 3.967, 16.994], [0.865, 5.122, 18.781], [2.519, 8.409, 24.129], [4.266, 7.119, 24.496], [4.226, 0.676, 20.913], [9.52, 3.16, 24.131], [9.232, 0.896, 18.802], [4.27, 5.744, 23.028], [7.772, 4.31, 24.559], [7.772, 7.118, 24.499], [4.271, 1.869, 24.505], [9.292, 7.298, 20.455], [2.519, 4.628, 22.74], [0.599, 1.1, 17.189], [2.712, 1.161, 18.689], [9.52, 4.624, 22.736], [6.02, 3.159, 24.132], [9.52, 8.408, 24.13], [7.55, 0.656, 20.926], [0.77, 7.118, 24.503], [4.271, 0.497, 23.033], [2.514, 7.155, 22.545], [4.291, 6.02, 20.921], [0.77, 1.869, 24.504], [1.077, 0.727, 20.778], [0.527, 10.3, 15.458], [0.591, 10.491, 19.019], [2.521, 1.907, 22.55], [9.618, 3.942, 18.471], [2.37, 2.091, 16.802], [2.52, 3.161, 24.133], [7.553, 8.449, 20.384], [7.257, 3.476, 19.671], [2.76, 7.283, 20.455], [6.021, 4.627, 22.74], [6.02, 7.152, 22.547], [6.024, 2.043, 20.467], [7.741, 5.961, 20.914], [0.64, 9.004, 17.029], [2.356, 8.938, 19.124], [7.771, 0.494, 23.031], [0.769, 5.746, 23.029], [7.504, 3.996, 17.128], [6.432, 5.967, 18.579], [7.77, 1.868, 24.501], [0.771, 0.496, 23.032], [9.28, 0.694, 15.226], [7.772, 5.743, 23.029], [9.523, 7.152, 22.547], [6.02, 8.409, 24.128], [2.521, 9.88, 22.741], [2.525, 7.771, 17.117], [9.178, 6.386, 18.59], [6.995, 0.87, 16.696], [5.255, 0.679, 16.376], [9.529, 5.966, 15.375], [9.952, 8.999, 19.691], [4.133, 10.008, 17.127], [5.927, 0.631, 18.957], [2.054, 1.053, 15.156], [2.614, 6.292, 18.749], [0.422, 4.823, 15.673], [4.392, 2.158, 16.403], [1.786, 8.753, 14.41], [7.681, 9.756, 15.263], [1.298, 5.283, 14.329], [6.011, 7.152, 17.301], [8.985, 2.116, 16.941], [10.108, 3.398, 15.444], [7.239, 7.384, 16.153], [4.032, 8.818, 12.779], [7.96, 4.581, 18.579], [5.467, 0.002, 14.886], [10.483, 6.932, 13.577], [0.788, 6.358, 16.97]]}, "structure_after_r2SCAN": {"cell_angstrom": [10.5, 10.5, 30.0], "elements": "Si O Si O O O O O O Si O O O O Si Si O Si O Si O O O O Si O Si Si O O Si O O Si Si Si O O O Si O Si O O O Si Si Si Si O O O O O O O O O O O Si Si O O Si O O Si O O O O Hf O O O O O O O O O O O Hf Hf Hf O Hf O O O O O Hf Hf O O Hf O Hf O O O Hf O O O O Hf Hf O O Hf O O O O Hf Hf O O Hf Hf O O Hf O O Hf O O O Hf Hf O O O Hf O Hf O Hf O Sm O O V O O O O O O V O O Sm O V Sm O O O V O Sm O", "tags": "111010101100101011100001100001100000100110101101111001101110001000011100111121222112111212221112212122221211222122212111211211122111122112212222111111111111111111111111", "positions_angstrom": [[5.068, 9.558, 11.816], [10.098, 1.102, 10.396], [2.41, 8.982, 12.963], [9.895, 1.526, 6.369], [5.967, 2.792, 12.512], [2.95, 8.216, 5.647], [2.08, 10.394, 12.268], [3.954, 6.67, 9.072], [8.495, 2.293, 12.318], [9.64, 1.225, 11.973], [7.539, 0.433, 5.601], [5.524, 9.154, 5.572], [1.604, 7.792, 12.066], [8.316, 4.594, 8.013], [7.925, 9.288, 11.632], [4.426, 3.384, 8.895], [3.303, 2.268, 12.78], [7.227, 4.536, 9.186], [1.879, 2.09, 10.742], [0.412, 2.685, 6.912], [1.203, 8.597, 7.558], [1.874, 0.763, 8.537], [1.94, 2.366, 6.496], [7.473, 5.946, 9.981], [8.289, 6.082, 11.392], [10.326, 4.081, 6.347], [7.068, 9.426, 6.042], [8.041, 10.284, 8.642], [0.317, 2.795, 8.541], [5.145, 8.728, 10.405], [1.95, 1.516, 12.277], [9.375, 7.399, 7.593], [2.1, 6.208, 7.142], [9.219, 7.242, 5.975], [4.06, 9.236, 6.302], [2.875, 1.327, 7.347], [0.431, 1.677, 12.852], [3.12, 4.274, 8.567], [8.546, 5.795, 5.65], [7.363, 3.375, 11.909], [6.558, 9.51, 12.504], [1.636, 7.568, 6.369], [8.143, 7.697, 11.828], [5.764, 4.244, 8.542], [7.437, 3.359, 10.28], [4.634, 2.179, 11.831], [8.265, 1.59, 6.478], [4.058, 8.264, 9.3], [1.451, 7.636, 10.446], [4.479, 2.999, 10.451], [7.685, 9.924, 10.165], [0.289, 7.352, 5.442], [3.415, 0.221, 6.303], [9.843, 5.891, 11.62], [2.608, 8.649, 9.922], [9.588, 9.929, 8.306], [7.554, 4.934, 12.354], [4.785, 0.6, 11.467], [9.093, 10.193, 12.331], [7.849, 1.303, 8.056], [10.303, 8.498, 8.356], [2.657, 5.803, 8.616], [1.601, 6.155, 9.802], [7.112, 9.356, 7.674], [8.732, 4.411, 6.469], [4.313, 8.902, 7.853], [8.168, 8.371, 5.441], [0.896, 1.653, 9.542], [5.6, 8.374, 18.302], [0.024, 8.198, 9.931], [4.19, 2.051, 7.992], [7.878, 3.098, 5.976], [9.353, 7.577, 16.781], [4.304, 3.11, 20.255], [0.611, 6.3, 20.563], [4.486, 6.809, 16.393], [0.664, 4.281, 24.514], [1.457, 3.599, 19.76], [4.165, 4.281, 24.514], [0.665, 9.53, 24.514], [9.417, 1.872, 22.505], [8.248, 9.235, 17.319], [9.5, 8.561, 14.88], [7.665, 9.529, 24.514], [7.735, 10.053, 19.204], [5.896, 7.019, 20.368], [4.12, 10.003, 19.139], [4.166, 9.53, 24.514], [2.579, 2.176, 20.456], [5.916, 9.847, 22.694], [5.914, 1.874, 22.505], [9.416, 9.846, 22.694], [4.352, 8.464, 20.454], [1.508, 3.991, 16.97], [0.8, 5.093, 18.764], [2.414, 8.379, 24.085], [4.162, 7.09, 24.452], [4.136, 0.627, 20.842], [9.416, 3.13, 24.087], [9.158, 0.882, 18.801], [4.166, 5.715, 22.984], [7.667, 4.28, 24.515], [7.668, 7.088, 24.455], [4.167, 1.84, 24.461], [9.172, 7.262, 20.419], [2.415, 4.599, 22.696], [0.472, 1.088, 17.141], [2.625, 1.131, 18.614], [9.416, 4.594, 22.692], [5.916, 3.129, 24.088], [9.416, 8.379, 24.085], [7.472, 0.641, 20.902], [0.665, 7.088, 24.458], [4.167, 0.468, 22.989], [2.41, 7.125, 22.5], [4.172, 6.002, 20.878], [0.666, 1.839, 24.46], [0.996, 0.665, 20.728], [0.38, 10.301, 15.445], [0.504, 10.451, 18.966], [2.417, 1.877, 22.506], [9.509, 3.994, 18.447], [2.216, 2.101, 16.764], [2.415, 3.131, 24.089], [7.426, 8.394, 20.34], [7.149, 3.395, 19.558], [2.66, 7.28, 20.408], [5.917, 4.597, 22.696], [5.916, 7.123, 22.502], [5.92, 1.99, 20.424], [7.638, 5.905, 20.853], [0.488, 9.008, 17.016], [2.27, 8.925, 19.059], [7.667, 0.465, 22.987], [0.665, 5.716, 22.984], [7.406, 4.111, 17.069], [6.275, 5.916, 18.569], [7.665, 1.838, 24.456], [0.667, 0.467, 22.988], [9.148, 0.691, 15.157], [7.668, 5.714, 22.985], [9.419, 7.122, 22.502], [5.915, 8.38, 24.084], [2.416, 9.851, 22.697], [2.459, 7.747, 17.002], [8.969, 6.424, 18.542], [6.72, 0.919, 16.518], [5.024, 0.732, 16.146], [9.414, 5.947, 15.359], [9.833, 8.965, 19.638], [4.041, 10.023, 16.998], [5.89, 0.558, 18.918], [1.919, 1.044, 15.109], [2.534, 6.268, 18.712], [0.314, 4.834, 15.673], [4.193, 2.224, 16.263], [1.729, 8.737, 14.4], [7.484, 9.72, 15.146], [1.236, 5.298, 14.354], [5.893, 7.053, 17.236], [8.794, 2.134, 16.923], [10.056, 3.385, 15.403], [7.168, 7.347, 16.135], [4.008, 8.784, 12.776], [7.836, 4.606, 18.563], [5.213, 0.084, 14.636], [10.394, 6.936, 13.54], [0.625, 6.349, 16.98]]}, "notes_on_the_results": {"known_limit": "Where our DFT code holds a lanthanide's 4f shell in the core, it uses pslibrary's PAW files with an added f projector. That projector was set by agreement with VASP, so a repeat in VASP isn't wholly independent. "}, "run_times": ["melt and quench of 2 cells with the learned potential PET-MAD, 64 runs (168 atoms): 2,203 to 5,305 s each on 4 vCPUs (AMD EPYC, Intel Xeon).", "r²SCAN relaxation in our DFT code, 128 runs (168 atoms): 153 to 782 s each on 16 vCPUs (AMD EPYC, Intel Xeon).", "HSE06 single point in our DFT code, 4 runs (168 atoms): 536 to 917 s each on 16 vCPUs (AMD EPYC)."]}